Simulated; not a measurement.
{"formula": "CsLaTeCl2", "space_group": "Cmcm", "property": "spin–orbit splittings at the band edges", "method": {"name": "r²SCAN with spin–orbit coupling", "program": "dft", "known_error": "In our tests on 11 semiconductors with no atom heavier than tellurium, r²SCAN's split-off energies were typically 5% under the measured ones (in Carrier and Wei, arXiv:cond-mat/0403409), while its gaps are usually too narrow, and its spin splittings have had only one test against measurement (Sakano et al., arXiv:1205.3005)."}, "notes": ["The bands, and so the gap, were made self-consistent with spin–orbit coupling, with no atom moved.", "The crystal has an inversion, which with time reversal keeps every level twofold, so no band's spins are split.", "Coordinates of k are in the reciprocal axes of the conventional cell.", "The remaining notes are on the crystal's structure and ground state.", "The gap in r²SCAN+rVV10 is typically 20 to 30% too narrow, by our tests.", "With spin–orbit coupling a gap in r²SCAN+rVV10 is usually too narrow, so it needn't be nearer the real one than the gap without."], "values": {"r²SCAN_gap_without_the_coupling_eV": 1.55, "r²SCAN_gap_with_the_coupling_eV": 1.37, "valence_top_at": "Γ", "conduction_bottom_at": "zone-boundary point k = (0, 1, 0)", "valence_spin_splitting_meV": 0, "valence_spin_splitting_coefficient_α_eV_Å": 0, "conduction_spin_splitting_meV": 0, "conduction_spin_splitting_coefficient_α_eV_Å": 0}, "structure": {"cell": {"a": 4.61, "b": 18.206, "c": 9.234}, "sites": [["Cs", "4c", 0, 0.2805, 0.25], ["La", "4a", 0, 0, 0], ["Te", "4c", 0, 0.5051, 0.25], ["Cl", "8f", 0, 0.1505, 0.514]], "relaxed_in": "r²SCAN+rVV10", "starting_structure": "a calculated one from the Alexandria database"}, "ground_state": {"method": "r²SCAN+rVV10", "program": "dft", "energy_above_hull_meV_per_atom": 80, "magnetic_order": "none"}, "notes_on_the_results": {"notes": ["Without the coupling, neither edge is a threefold level that lies clear of the other bands, so no split-off energy is given."]}, "run_times": {"this_property": ["r²SCAN single point, 2 runs (10 atoms): 7 s (24 k-points) and 18 s (120 k-points) on 4 vCPUs (Intel Xeon).", "r²SCAN single point with band energies, 2 runs (10 atoms, 24 k-points): 14 s (bands at 21 k-points) and 22 s (bands at 47 k-points) on 4 vCPUs (Intel Xeon).", "r²SCAN+SOC single point with band energies (10 atoms, 24 k-points, with a search for the band edges over many further k-points): 9 s on 16 vCPUs (AMD EPYC).", "Together these used 6.5 vCPU-minutes."]}}